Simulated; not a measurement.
{"formula": "AlSb", "space_group": "F-43m", "property": "a dopant's or impurity's charge states, levels and formation energy", "of": {"defect": "Sr on Al's site"}, "series": ["Guests on Al's site in AlSb (F-43m)", "Sr on Al's site in different crystals"], "results": {"r²SCAN+rVV10": {"method": {"name": "r²SCAN+rVV10 supercell at one k-point, searched from several starting structures in PBEsol, corrected for its size, and set against HSE06's band edges, with the energies of the states that are stable or nearly so from a larger supercell of 128 atoms at four k-points", "program": "VASP 6.6.1 for the supercells and the alignment of the band edges, and our DFT code for the host's permittivities, gap in HSE06 and competing phases, with our own scripts for the search, the relaxations and the size correction", "known_error": "As it's run here, 23 levels of single acceptors were 0.20 eV from measured ones on average, or 48% of their mean depth, and mostly too deep. It gave no value for 1 more, which may be the harder ones. The tests of the method as it's run here weren't blind: the calculation, and our rules for which values count, were refined after results on those cases had been seen, though nothing was fitted to them. With earlier builds and no larger supercell, a blind test missed our pass mark on 15 acceptors, whose depths were 0.20 eV from measured ones on average (75% of the mean depth), and mostly too large. Localised holes have come out as much as 0.8 eV too deep, which for Zn in Ga₂O₃ was 108% of the measured depth. Formation energies were checked only for 8 interstitial 3d metals in Si, and were 0.43 eV (16%) from measured ones on average, and mostly too low.", "formation_energies": "They are VASP's, all raised by 0.01 eV, which is our DFT code's difference from it on single points at a charge of −1, each with its own elements. That is because VASP's PAW files here are lighter."}, "values": {"host_band_gap_in_HSE06_eV": 1.76, "stable_charges": [1, 0, -1], "transition_levels": [{"charges": "+1/0", "above_valence_band_eV": null, "below_conduction_band_eV": null}, {"charges": "0/-1", "rests_on": "the carrier's orbital in the distorted cell without it, which avoids self-interaction", "above_valence_band_eV": 0.7, "below_conduction_band_eV": 1.05, "kind": "hole localised at the defect"}], "formation_energy_with_fermi_level_at_valence_band_top_eV": {"+1": 2.41, "0": 2.63, "-1": 3.34}, "formation_energy_with_fermi_level_in_mid_gap_eV": 2.46, "growth_for_these_energies": {"favours_the_defect": "most", "chemical_potentials_from_elements_at_0_K_eV": {"Sr": -2.3, "Al": -0.42}, "in_equilibrium_with": ["solid Sr₂Sb₃ from the Materials Project", "solid Sr₅Al₂Sb₆ from the Materials Project"]}, "unpaired_electrons": {"+1": 0, "0": 1, "-1": 0}}, "bader_charges": {"method": "Bader's partition of r²SCAN+rVV10's density in our DFT code, on VASP's structures and spins, in units of e. They are usually much smaller than formal charges.", "by_the_cell's_charge": {"+1": {"guest": 1.38, "atom_that_it_replaces": 1.84, "nearest_neighbours": [{"element": "Al", "count": 4, "mean_charge": 1.78, "in_the_perfect_crystal": 1.84}, {"element": "Sb", "count": 6, "mean_charge": -1.69, "in_the_perfect_crystal": -1.84}]}, "−1": {"guest": 1.37, "atom_that_it_replaces": 1.84, "nearest_neighbours": [{"element": "Al", "count": 2, "mean_charge": 1.74, "in_the_perfect_crystal": 1.84}, {"element": "Sb", "count": 4, "mean_charge": -1.79, "in_the_perfect_crystal": -1.84}]}}}, "second_code": {"method": "Our DFT code repeated the stable states in r²SCAN+rVV10 as single points on VASP's structures and spins, with its own PAW files and its own energies of the elements. It then searched each for a lower electronic state, with the spin free and the atoms held. The structures, the band edges, any change in a larger supercell and any hydrogen-like estimate are taken from the first calculation, so those aren't checked. For a localised carrier only the closed shell at its structure was repeated, since its energy is taken from that.", "levels_above_valence_band": {"(0/−1)": {"VASP_eV": 0.7, "dft_eV": 0.7, "difference_as_percent_of_the_gap": -0.3}}, "formation_energy_from_the_elements_in_mid_gap": {"VASP_eV": 0.56, "dft_eV": 0.57, "difference_as_percent": 2.3}, "search_by_charge": {"+1": "It found no state more than 0.05 eV lower.", "−1": "It found no state more than 0.05 eV lower."}}}, "HSE06": {"method": {"name": "HSE06 supercell at one k-point, with the atoms relaxed from where r²SCAN+rVV10 left them after a search in PBEsol, and corrected for its size, with r²SCAN+rVV10's changes of energy in a larger supercell of 128 atoms at four k-points", "program": "Our DFT code, after the semilocal runs in VASP 6.6.1, with our own scripts for the search, the relaxations and the size correction", "known_error": "As it's run here, 22 levels of single acceptors were 0.12 eV from measured ones on average, or 29% of their mean depth. It gave no value for 2 more, which may be the harder ones. The tests of the method as it's run here weren't blind: the calculation, and our rules for which values count, were refined after results on those cases had been seen, though nothing was fitted to them. It usually binds a localised hole less deeply than the study in r²SCAN does."}, "values": {"host_band_gap_eV": 1.76, "stable_charges": [1, 0, -1], "transition_levels": [{"charges": "+1/0", "above_valence_band_eV": 0.05, "below_conduction_band_eV": 1.71}, {"charges": "0/-1", "above_valence_band_eV": 0.56, "below_conduction_band_eV": 1.19}], "capture_of_a_carrier": {"charge_before": 0, "captures": "electron", "zero_phonon_line_eV": 1.19, "relaxation_energy_eV": 0.4, "mean_phonon_energy_meV": 18, "huang_rhys_factor": null, "classical_barrier_to_nonradiative_capture_eV": 0.4, "emission_peak_if_radiative_eV": 0.79, "emission_width_at_300_K_eV": 0.35}}}, "DD-RSH-CAM": {"method": {"name": "DD-RSH-CAM supercell at one k-point, with the atoms relaxed from where r²SCAN+rVV10 left them after a search in PBEsol, and corrected for its size, with r²SCAN+rVV10's changes of energy in a larger supercell of 128 atoms at four k-points", "program": "Our DFT code, after the semilocal runs in VASP 6.6.1, with our own scripts for the search, the relaxations and the size correction", "known_error": "As it's run here, 20 levels of single acceptors were 0.53 eV from measured ones on average, or 122% of their mean depth, and mostly too deep. We count that as a miss. It gave no value for 4 more, which may be the harder ones. The tests of the method as it's run here weren't blind: the calculation, and our rules for which values count, were refined after results on those cases had been seen, though nothing was fitted to them. Localised holes have come out over 1 eV too deep, which for Li in MgO is over 150% of the measured depth."}, "values": {"host_band_gap_eV": 1.79, "stable_charges": [1, 0, -1], "transition_levels": [{"charges": "+1/0", "above_valence_band_eV": 0.12, "below_conduction_band_eV": 1.67}, {"charges": "0/-1", "above_valence_band_eV": 0.61, "below_conduction_band_eV": 1.18}], "capture_of_a_carrier": {"charge_before": 0, "captures": "electron", "zero_phonon_line_eV": 1.18, "relaxation_energy_eV": 0.4, "huang_rhys_factor": null, "classical_barrier_to_nonradiative_capture_eV": 0.38, "emission_peak_if_radiative_eV": 0.78, "emission_width_at_300_K_eV": 0.35}}}}, "formation_energy_from_the_elements_in_mid_gap": {"about": "The guest comes from its element at 0 K, and any atom that it replaces returns to its own, so no compound limits their chemical potentials. The Fermi level is in the middle of HSE06's gap, and each method has its own lowest charge there. The elements have r²SCAN's structures and magnetic orders in each method, but for weak moments and moves worth under 0.05 eV, and any change that r²SCAN found in a larger supercell is added in each. Unless it's noted otherwise, the r²SCAN and rev-vdW-DF2 values are VASP's, shifted by our DFT code's difference from it on single points in r²SCAN. The HSE06 value comes from the same code and supercells as its levels, with no dispersion forces. The rev-vdW-DF2 value comes from single points in VASP on r²SCAN's structures and spins, at each charge within 0.5 eV of the lowest in r²SCAN. HSE06's and rev-vdW-DF2's formation energies haven't been checked against measurements.", "r²SCAN+rVV10": {"program": "VASP, shifted towards our DFT code", "charge": -1, "energy_eV": 0.57}, "HSE06": {"program": "our DFT code", "charge": -1, "energy_eV": 0.73, "by_charge_with_fermi_level_at_valence_band_top_eV": {"+1": 1.0, "0": 1.05, "−1": 1.61}}, "rev-vdW-DF2": {"program": "VASP, shifted towards our DFT code", "charge": -1, "energy_eV": 0.51}, "agreement": {"on_the_sign": "they agree", "spread_eV": 0.22, "spread_as_percent_of_the_mean_size": 36}}, "explaining_quantities": {"about": "These are for the first supercell, and the charges that came out stable, except those whose energy is only an estimate. Each functional relaxes from the last one's structure, and stops once it's predicted to gain under 8 meV more (16 in r²SCAN, after its first step), so distances may be a few hundredths of an Å off its own minimum, or still the last one's. One k-point can split bonds that should be equal, by as much as 6% for a soft centre in a narrow gap, and so a splitting of that size doesn't show a real distortion. A guest's move off its site may be false too. Orbitals are Kohn–Sham ones at the supercell's one k-point, which misses the band edges, and count from that functional's own valence-band top with no correction for the cell's charge, so they aren't transition levels. The nearest atoms needn't all be bonded.", "host_band_edges_on_r²SCAN+rVV10's_structure_with_the_mean_potentials_aligned": {"r²SCAN+rVV10": {"valence_band_top_eV": 0.0, "conduction_band_bottom_eV": 1.42}, "HSE06": {"valence_band_top_eV": -0.26, "conduction_band_bottom_eV": 1.49}}, "host_static_permittivity_in_r²SCAN_principal_values": [11.5, 11.5, 11.5], "r²SCAN+rVV10": {"moments_and_shares": "within VASP's atomic spheres", "nearest_atoms_of_the_replaced_atom_Å": {"Sb": [2.67, 2.67, 2.67, 2.67]}, "by_charge": {"+1": {"nearest_atoms_Å": {"Sb": [3.12, 3.12, 3.27, 3.27, 3.64, 3.65], "Al": [3.71, 3.71, 3.71, 3.72]}, "guest_off_its_site_Å": 1.37, "largest_move_of_a_host_atom_Å": 0.95, "the_cell's_moment_μB": 0, "highest_filled_orbital": {"eV": -0.18, "percent_on_the_guest": 0}, "lowest_empty_orbital": {"eV": 0.95, "percent_on_the_guest": 5}}, "0": {"nearest_atoms_Å": {"Sb": [3.03, 3.04, 3.19, 3.22], "Al": [3.69, 3.75]}, "guest_off_its_site_Å": 1.19, "largest_move_of_a_host_atom_Å": 1.01, "percent_of_the_trapped_carrier_on_the_guest": 7}, "-1": {"nearest_atoms_Å": {"Sb": [3.05, 3.06, 3.14, 3.2], "Al": [3.57, 3.68]}, "guest_off_its_site_Å": 1.13, "largest_move_of_a_host_atom_Å": 1.43, "the_cell's_moment_μB": 0, "highest_filled_orbital": {"eV": 0.36, "percent_on_the_guest": 6}, "lowest_empty_orbital": {"eV": 1.75, "percent_on_the_guest": 5}}}}, "HSE06": {"moments_and_shares": "Hirshfeld's and Voronoi's, in our DFT code", "nearest_atoms_of_the_replaced_atom_Å": {"Sb": [2.67, 2.67, 2.67, 2.67]}, "by_charge": {"+1": {"nearest_atoms_Å": {"Sb": [3.14, 3.14, 3.26, 3.26, 3.68, 3.68], "Al": [3.71, 3.72, 3.73, 3.73]}, "guest_off_its_site_Å": 1.34, "largest_move_of_a_host_atom_Å": 0.97, "the_cell's_moment_μB": 0, "highest_filled_orbital": {"eV": -0.23, "percent_on_the_guest": 0}, "lowest_empty_orbital": {"eV": 1.27, "percent_on_the_guest": 6}}, "0": {"nearest_atoms_Å": {"Sb": [3.05, 3.06, 3.19, 3.21], "Al": [3.77, 3.78, 3.8, 3.81]}, "guest_off_its_site_Å": 1.18, "largest_move_of_a_host_atom_Å": 0.89, "the_cell's_moment_μB": 1, "moment_on_the_guest_μB": 0.07, "highest_filled_orbital": {"eV": 0.47, "percent_on_the_guest": 6}, "lowest_empty_orbital": {"eV": 1.15, "percent_on_the_guest": 7}}, "-1": {"nearest_atoms_Å": {"Sb": [3.04, 3.06, 3.12, 3.16], "Al": [3.6, 3.7]}, "guest_off_its_site_Å": 1.08, "largest_move_of_a_host_atom_Å": 1.4, "the_cell's_moment_μB": 0, "highest_filled_orbital": {"percent_on_the_guest": 5}, "lowest_empty_orbital": {"eV": 2.09, "percent_on_the_guest": 3}}}}, "DD-RSH-CAM": {"moments_and_shares": "Hirshfeld's and Voronoi's, in our DFT code", "nearest_atoms_of_the_replaced_atom_Å": {"Sb": [2.67, 2.67, 2.67, 2.67]}, "by_charge": {"+1": {"nearest_atoms_Å": {"Sb": [3.14, 3.14, 3.25, 3.26, 3.65, 3.66], "Al": [3.7, 3.7, 3.71, 3.71]}, "guest_off_its_site_Å": 1.36, "largest_move_of_a_host_atom_Å": 0.97, "the_cell's_moment_μB": 0, "highest_filled_orbital": {"eV": -0.22, "percent_on_the_guest": 1}, "lowest_empty_orbital": {"eV": 1.37, "percent_on_the_guest": 6}}, "0": {"nearest_atoms_Å": {"Sb": [3.06, 3.06, 3.19, 3.2], "Al": [3.75, 3.76, 3.78, 3.8]}, "guest_off_its_site_Å": 1.2, "largest_move_of_a_host_atom_Å": 0.9, "the_cell's_moment_μB": 1, "moment_on_the_guest_μB": 0.07, "highest_filled_orbital": {"eV": 0.48, "percent_on_the_guest": 6}, "lowest_empty_orbital": {"eV": 1.26, "percent_on_the_guest": 7}}, "-1": {"nearest_atoms_Å": {"Sb": [3.04, 3.07, 3.12, 3.15], "Al": [3.59, 3.68]}, "guest_off_its_site_Å": 1.1, "largest_move_of_a_host_atom_Å": 1.42, "the_cell's_moment_μB": 0, "highest_filled_orbital": {"eV": 0.29, "percent_on_the_guest": 5}, "lowest_empty_orbital": {"eV": 2.13, "percent_on_the_guest": 3}}}}}, "structure": {"host": {"relaxed_in": "r²SCAN+rVV10", "relaxed_by": "our DFT code", "cell": {"a": 6.158}, "sites": [["Al", "4a", 0, 0, 0], ["Sb", "4c", 0.25, 0.25, 0.25]], "starting_structure": "a measured one from the Crystallography Open Database"}, "defect_in_r²SCAN+rVV10": {"supercell_vectors_Å": [[9.237, 0.0, -9.237], [0.0, 9.237, -9.237], [9.237, 9.237, 0.0]], "the_16_nearest_atoms_from_the_guest_by_charge_Å": {"+1": [["Sb", 2.19, -0.39, -2.19], ["Sb", -2.19, -0.4, 2.18], ["Sb", 1.37, 2.63, 1.36], ["Sb", -1.37, 2.63, -1.38], ["Sb", 1.47, -3.0, 1.46], ["Sb", -1.46, -3.01, -1.47], ["Al", -0.09, -1.71, 3.29], ["Al", -3.29, -1.72, 0.09], ["Al", 3.29, -1.71, -0.1], ["Al", 0.1, -1.71, -3.29], ["Al", 3.04, 1.42, 3.02], ["Al", -3.04, 1.42, -3.04], ["Al", 0.01, -4.71, 0.0], ["Sb", 1.54, -0.12, 4.65], ["Sb", -4.65, -0.13, -1.54], ["Sb", -1.53, -0.13, -4.66]], "0": [["Sb", -2.05, -0.57, 2.15], ["Sb", 2.12, -0.81, -2.03], ["Sb", -1.45, 2.54, -1.28], ["Sb", 1.35, 2.5, 1.51], ["Al", -0.01, -1.99, -3.11], ["Al", 3.19, -1.97, 0.11], ["Al", -3.27, -1.92, 0.22], ["Al", -0.12, -1.91, 3.37], ["Sb", -1.56, -3.3, -1.34], ["Sb", 1.43, -3.29, 1.65], ["Al", -3.09, 1.24, -2.89], ["Al", 2.98, 1.24, 3.17], ["Al", 3.1, 1.39, -3.01], ["Sb", -1.59, -0.33, -4.48], ["Al", -3.26, 1.39, 3.34], ["Sb", 4.58, -0.34, 1.69]], "-1": [["Sb", -2.02, -0.65, 2.19], ["Sb", 1.98, -1.44, -1.83], ["Sb", -1.8, 2.39, -0.96], ["Sb", 1.09, 2.33, 1.9], ["Al", -0.39, -2.31, -2.7], ["Al", 2.82, -2.29, 0.56], ["Al", 2.76, 0.99, -2.61], ["Al", -3.51, -2.14, 0.62], ["Sb", -1.93, -3.64, -0.96], ["Al", -0.46, -2.14, 3.68], ["Sb", 1.11, -3.65, 2.1], ["Al", -3.42, 1.0, -2.52], ["Sb", -1.9, -0.6, -4.07], ["Al", 2.66, 0.99, 3.56], ["Al", -0.42, 4.0, -2.51], ["Sb", 4.24, -0.61, 2.06]]}}}, "notes": {"on all the methods": ["Charges from +1 to −1 were calculated, in a supercell of 54 atoms whose images lie 13.1 Å apart. There, at one mean-value k-point, away from Γ, VASP relaxed 50 defect structures with PBEsol, and then, with r²SCAN+rVV10, the best at each charge that the defect held. A relaxation stops, often at its first step in the second functional, once it is predicted to gain under 4 meV more in the first or 8 meV in the second (16 after its first step), and that gain is counted. One that runs out of steps may have up to 50 meV left. The size correction (after Kumagai and Oba) uses a static permittivity of 11.5. Of the structures in PBEsol, 36 began from random distortions, at charges of +1, 0 and −1. Where PBEsol left other forms near the best there, the lowest few were relaxed in r²SCAN+rVV10 too. Last, four in PBEsol began from the best structure of a nearby charge. That stage found no clearly lower state that is counted. Since the first supercell's size can decide between close structures, two more of them, at charges of 0 and −1, were relaxed in r²SCAN+rVV10 in a larger one too. No clearly lower state came of that.", "This Sr has no valence electron left to give once the defect's charge is −1, so at +1 the further holes are on the host's atoms.", "At a charge of +1 the larger supercell changed the energy by far more than is usual, so the two cells may have relaxed to different structures, and the energies and levels there are less sure.", "Only the nearest neighbours are listed, so longer bonds may be left out.", "Every value leaves out spin–orbit coupling, which in r²SCAN+rVV10 narrows the host's gap by 0.21 eV (14%).", "The host was relaxed with its symmetry kept. On a coarser k-mesh that both codes took, VASP's gap with the supercell's PAW files differs from our DFT code's in HSE06 by +0.052 eV (+3.0%), and in DD-RSH-CAM by +0.204 eV (+11.4%). The conduction-band bottom is set by our DFT code's gap, so depths below it from VASP's cells would change by as much against VASP's own.", "DD-RSH-CAM's share of exact exchange comes from the electronic permittivity in r²SCAN, and wasn't made self-consistent. Fitted to the screening in the random-phase approximation on r²SCAN's bands, its inverse range is 1.14 Å⁻¹.", "The search can still miss a lower structure. In 91 settled defects of a random sample, twelve further random starting structures at each charge that they held lowered the least energy at some Fermi level by over 0.1 eV in 11, in r²SCAN's first supercell. The median of those falls was 0.4 eV (17% of the gap), and the largest 1.9 eV. Counting unstable charges too, 27 of 424 states fell by over 0.1 eV. This record's values include no such further random structures.", "To scale any error here, 0.1 eV is 5.7% of this crystal's gap in HSE06. The tests and other runs of ours that the methods' notes cite mostly used earlier builds of the programs."], "on r²SCAN+rVV10": ["Aligned by the mean electrostatic potential, HSE06's valence-band top lies 0.26 eV below r²SCAN+rVV10's, and its conduction-band bottom 0.07 eV above r²SCAN+rVV10's, whose gap is 1.42 eV with the supercell's settings. Unless it is said below, a deep level stays put while those edges move, so its depth changes by that edge's shift.", "With r²SCAN+rVV10, VASP also relaxed the states that are stable or nearly so in a larger supercell, of 128 atoms whose images lie 17.4 Å apart, and corrected them likewise. That changed their energies by +0.87 eV at +1, +0.33 eV at 0, +0.22 eV at 0 with the hole trapped and −0.01 eV at −1. In that cell they and the perfect crystal were last relaxed with four k-points in place of one, which by itself changed their energies by up to 0.30 eV, except that a state with a trapped or a widely spread carrier kept one, and takes that change from a state without it. The results include those changes, while the structures and the relaxation that follows a capture are the first cell's. Any other charge takes the change of the nearest one that was repeated without a trapped carrier. Counting from the valence-band top, the first cell alone gave (+1/0) at 0.82 eV; (0/−1) at 0.99 eV. A still larger cell might move (0/−1) and the formation energy by up to as much again, either way.", "The level (+1/0) isn't settled, since if the localised hole comes out too deep, it comes out too near the valence band. The crossing (+1/−1) doesn't depend on that, and lies 0.46 eV above the valence-band top. At the level (0/−1) the hole is localised on and around one Sb (one with 3 Al and 1 Sr neighbours). Its energy is taken from the orbital that it empties, in the distorted cell with that orbital filled, since r²SCAN would spread it out, and moves with the valence-band top from r²SCAN to HSE06.", "At a charge of −1, it has 4 Sb at 3.05 to 3.20 Å and 2 Al at 3.57 to 3.68 Å, where Al had 4 Sb at 2.67 Å, and lies 1.1 Å off the site, and one Sb atom has moved 1.4 Å away from the defect's site. At a charge of +1, it has 6 Sb at 3.12 to 3.65 Å and 4 Al at 3.71 Å, where Al had 4 Sb at 2.67 Å, and lies 1.4 Å off the site, and 2 Sb atoms have moved 0.9 to 1.0 Å away from the defect's site. At a charge of 0 the defect has the localised hole. 26% of its orbital is on one Sb, with 35% in all on two more Sb and 7% on one Sr, up to 5.9 Å away. The first Sb's 3 bonds to Al, of 2.67 Å, shorten by between 0.01 and 0.06 Å, and its bond to Sr, of 3.06 Å, shortens by 0.02 Å. The Sb moves 0.41 Å relative to those neighbours.", "The following capture's numbers are only for information, and aren't settled, since the carrier is loosely trapped, and in an earlier test in GaN such a one's emission came out 0.8 eV too low, or 23% of its gap. At a charge of 0 the defect can capture an electron from the conduction-band bottom, which frees 1.05 eV. The atoms then move, by 9.9 amu^½ Å in mass-weighted distance, and give 0.32 eV to phonons, so the emission peaks at 0.74 eV. Of that relaxation, 0.03 eV is the correction for the cell's size, mostly for the ions' polarisation beyond it. The motion and its forces are only those within the cell. By the forces that set off that motion, the phonons' mean energy is 18 meV, and so the Huang–Rhys factor is 17. That makes the band 0.18 eV wide at half its height in the cold, and 0.31 eV at 300 K. The two states' parabolas cross 0.43 eV up, which is the classical barrier to capture without light. Any error in HSE06's gap passes into these energies.", "These numbers aren't settled, and are only for information. Counted from the valence-band top, the runs put the level (+1/0) at 0.22 eV.", "The supercell's shape and volume were held, and the strain around this Sr reaches its images, so the formation energies may be too high or too low.", "In GaN, two holes that spread as far over their neighbours as this one still came out about 0.2 eV too deep, or 6% of its gap, in the larger supercell. The charge 0 is stable by only 0.24 eV, which is within this method's error, so it may not be stable at all.", "The chemical potentials rest on energies at 0 K in r²SCAN+rVV10, by our DFT code, of the elements, the host and any competing phases, each relaxed within its symmetry and searched for lower magnetic states in small cells. Those phases were picked from lists of known and predicted crystals by earlier calculations and learned potentials' estimates, so one may have been missed. Unmeasured cells that seem to be only the host with a little of the guest weren't counted."], "on HSE06": ["Our DFT code then relaxed the perfect cell and four of the defect's structures in HSE06, on the same lattice but without dispersion forces. The perfect cell's atoms hardly moved. The valence-band top is the perfect cell's highest level, moved by HSE06's step from its k-point to the true top, and the gap of 1.8 eV is HSE06's by our DFT code.", "At each structure's end our DFT code searched for a lower electronic state, with the net spin free. The atoms were held in that search, so it can miss a state that is lower only once they have moved. For the states that count it found none more than 0.03 eV lower.", "With r²SCAN+rVV10, VASP also relaxed the states that are stable or nearly so in a larger supercell, of 128 atoms whose images lie 17.4 Å apart, and corrected them likewise. That changed their energies by +0.87 eV at +1, +0.22 eV at 0 and −0.01 eV at −1. In that cell they and the perfect crystal were last relaxed with four k-points in place of one, which by itself changed their energies by up to 0.30 eV, except that a state with a trapped or a widely spread carrier kept one, and takes that change from a state without it. HSE06 wasn't run in that cell, and its energies at those charges are given the same changes. A still larger cell might move a level by up to as much again, either way. Any other charge takes the change of the nearest one that was repeated without a trapped carrier. Where its own hole is spread and not trapped, that state takes the change of the one without it.", "As the Fermi level rises through the gap, the defect's charge goes from +1 to 0, then −1. (+1/0) lies 0.05 eV above the valence-band top and 1.71 eV below the conduction-band bottom. (0/−1) lies 0.56 eV above the valence-band top and 1.19 eV below the conduction-band bottom.", "Counting from the valence-band top, the study from r²SCAN+rVV10's energies, in the same gap, has (+1/0) unsettled at 0.22 eV; (0/−1) at 0.70 eV. That study's energy at a charge of 0 isn't plain r²SCAN's, whose self-interaction tends to spread a carrier. The trapped hole's energy is taken from its orbital, as calculated in the same structure without that carrier.", "At a charge of −1, it has 4 Sb at 3.04 to 3.16 Å and 2 Al at 3.60 to 3.70 Å, where Al had 4 Sb at 2.67 Å, and lies 1.1 Å off the site, and one Sb atom has moved 1.4 Å away from the defect's site. At a charge of 0, with one unpaired electron and 58% of the atoms' spin on three Sb, it has 4 Sb at 3.05 to 3.21 Å, where Al had 4 Sb at 2.67 Å, and lies 1.2 Å off the site, and 2 Sb atoms have moved 0.8 to 0.9 Å away from the defect's site. At a charge of +1, it has 6 Sb at 3.14 to 3.68 Å and 4 Al at 3.72 Å, where Al had 4 Sb at 2.67 Å, and lies 1.3 Å off the site, and 2 Sb atoms have moved 1.0 Å away from the defect's site.", "The defect's own relaxation in HSE06 gained 0.01 eV at +1, 0.01 eV at 0 and 0.02 eV at −1. With self-interaction taken out, the study in r²SCAN traps a hole 0.70 eV from the valence-band top, at a charge of 0. Methods can differ by half an eV or more on such a carrier, even on one structure.", "At a charge of 0 the defect can capture an electron from the conduction-band bottom, which frees 1.19 eV. The atoms then move, by 12.8 amu^½ Å in mass-weighted distance, and give 0.40 eV to phonons, so the emission peaks at 0.79 eV. Of that relaxation, 0.03 eV is the correction for the cell's size, mostly for the ions' polarisation beyond it. The motion and its forces are only those within the cell. By the forces that set off that motion, the phonons' mean energy is 18 meV. That makes the band 0.20 eV wide at half its height in the cold, and 0.35 eV at 300 K. The two states' parabolas cross 0.40 eV up, which is the classical barrier to capture without light. Any error in HSE06's gap passes into these energies. Stiff modes rule the phonons' mean energy, and far softer ones the atoms' motion, so that Huang–Rhys factor can't be trusted. This hybrid's light, as it's calculated here, wasn't checked against measurement. This capture's relaxation rests on one k-point in the first supercell, and has no usable check on more. ", "The level (+1/0) lies so near the valence-band top that the charge +1 may not be stable."], "on DD-RSH-CAM": ["Our DFT code then relaxed the perfect cell and four of the defect's structures in DD-RSH-CAM, on the same lattice but without dispersion forces. The perfect cell's atoms hardly moved. The valence-band top is the perfect cell's highest level, moved by DD-RSH-CAM's step from its k-point to the true top, and the gap of 1.8 eV is DD-RSH-CAM's by our DFT code. DD-RSH-CAM's share of exact exchange falls from 100% at short range to 10% at long range, which is the inverse of the crystal's electronic permittivity, and is half way between at 0.4 Å.", "At each structure's end our DFT code searched for a lower electronic state, with the net spin free. The atoms were held in that search, so it can miss a state that is lower only once they have moved. For the states that count it found none more than 0.03 eV lower.", "With r²SCAN+rVV10, VASP also relaxed the states that are stable or nearly so in a larger supercell, of 128 atoms whose images lie 17.4 Å apart, and corrected them likewise. That changed their energies by +0.87 eV at +1, +0.22 eV at 0 and −0.01 eV at −1. In that cell they and the perfect crystal were last relaxed with four k-points in place of one, which by itself changed their energies by up to 0.30 eV, except that a state with a trapped or a widely spread carrier kept one, and takes that change from a state without it. DD-RSH-CAM wasn't run in that cell, and its energies at those charges are given the same changes. A still larger cell might move a level by up to as much again, either way. Any other charge takes the change of the nearest one that was repeated without a trapped carrier. Where its own hole is spread and not trapped, that state takes the change of the one without it.", "As the Fermi level rises through the gap, the defect's charge goes from +1 to 0, then −1. (+1/0) lies 0.12 eV above the valence-band top and 1.67 eV below the conduction-band bottom. (0/−1) lies 0.61 eV above the valence-band top and 1.18 eV below the conduction-band bottom.", "Counting from the valence-band top, the study from r²SCAN+rVV10's energies, in HSE06's gap of 1.8 eV, has (+1/0) unsettled at 0.22 eV; (0/−1) at 0.70 eV. That puts (0/−1) 1.05 eV below HSE06's conduction-band bottom. That study's energy at a charge of 0 isn't plain r²SCAN's, whose self-interaction tends to spread a carrier. The trapped hole's energy is taken from its orbital, as calculated in the same structure without that carrier.", "At a charge of −1, it has 4 Sb at 3.04 to 3.15 Å and 2 Al at 3.59 to 3.68 Å, where Al had 4 Sb at 2.67 Å, and lies 1.1 Å off the site, and one Sb atom has moved 1.4 Å away from the defect's site. At a charge of 0, with one unpaired electron and 57% of the atoms' spin on three Sb, it has 4 Sb at 3.06 to 3.20 Å, where Al had 4 Sb at 2.67 Å, and lies 1.2 Å off the site, and 2 Sb atoms have moved 0.9 Å away from the defect's site. At a charge of +1, it has 6 Sb at 3.14 to 3.66 Å and 4 Al at 3.71 Å, where Al had 4 Sb at 2.67 Å, and lies 1.4 Å off the site, and 2 Sb atoms have moved 1.0 Å away from the defect's site.", "The defect's own relaxation in DD-RSH-CAM gained 0.01 eV at +1, 0.01 eV at 0 and 0.01 eV at −1. With self-interaction taken out, the study in r²SCAN traps a hole 0.70 eV from the valence-band top, at a charge of 0. Methods can differ by half an eV or more on such a carrier, even on one structure.", "At a charge of 0 the defect can capture an electron from the conduction-band bottom, which frees 1.18 eV. The atoms then move, by 13.1 amu^½ Å in mass-weighted distance, and give 0.40 eV to phonons, so the emission peaks at 0.78 eV. Of that relaxation, 0.03 eV is the correction for the cell's size, mostly for the ions' polarisation beyond it. The motion and its forces are only those within the cell. By the forces that set off that motion, the phonons' mean energy is 17 meV. That makes the band 0.20 eV wide at half its height in the cold, and 0.35 eV at 300 K. The two states' parabolas cross 0.38 eV up, which is the classical barrier to capture without light. Any error in DD-RSH-CAM's gap passes into these energies. Stiff modes rule the phonons' mean energy, and far softer ones the atoms' motion, so that Huang–Rhys factor can't be trusted. This hybrid's light, as it's calculated here, wasn't checked against measurement. This capture's relaxation rests on one k-point in the first supercell, and has no usable check on more. "]}, "run_times": ["HSE06 single point, with a search for lower states, in our DFT code, 2 runs (54 atoms): 70 to 125 s each on 8 vCPUs (AMD EPYC).", "HSE06 relaxation, with a search for lower states, in our DFT code, 6 runs (54 atoms): 87 to 734 s each on 8 vCPUs (AMD EPYC, Intel Xeon).", "HSE06 band edges of the host in our DFT code (2 atoms): 5 s on 16 vCPUs (AMD EPYC).", "DD-RSH-CAM single point, with a search for lower states, in our DFT code, 2 runs (54 atoms): 146 to 198 s each on 8 vCPUs (AMD EPYC, Intel Xeon).", "DD-RSH-CAM relaxation, with a search for lower states, in our DFT code, 6 runs (54 atoms): 109 to 996 s each on 8 vCPUs (AMD EPYC, Intel Xeon).", "DD-RSH-CAM band edges of the host in our DFT code (2 atoms): 6 s on 16 vCPUs (AMD EPYC).", "HSE06 single point of a reference in our DFT code, 2 runs (1 atoms): 11 to 14 s each on 8 vCPUs (AMD EPYC, Intel Xeon).", "r²SCAN+rVV10 single point, with a search for lower states, in our DFT code, 4 runs (54 atoms): 42 to 75 s each on 8 vCPUs (AMD EPYC, Intel Xeon).", "r²SCAN+rVV10 single point of a reference in our DFT code, 2 runs (1 atoms): 4 s each on 8 vCPUs (AMD EPYC, Intel Xeon)."]}